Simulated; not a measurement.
{"formula": "MgGa2SnAs4", "space_group": "I-42m", "property": "point defect", "of": {"defect": "Sn on Ga's site"}, "method": {"name": "HSE06 supercell at one k-point, with the atoms held where r²SCAN+rVV10 left them after a search in PBEsol, and corrected for its size", "program": "VASP 6.6.1, with our DFT code for the band gap and the permittivities, and pydefect 0.10.1 for the correction", "known_error": "This sort of defect wasn't checked systematically, but donors' levels deeper than 0.1 eV were 0.3 eV from measured ones on average, and anion vacancies' 0.5 eV."}, "notes": ["Charges from +1 to −1 were calculated, in a supercell of 48 atoms whose images lie 10.9 Å apart. There, at one mean-value k-point, away from Γ, VASP relaxed eleven defect structures with PBEsol, and then, with r²SCAN+rVV10, the best at each charge that the defect held. A relaxation stops, often at its first step in the second functional, once it is predicted to gain under 4 meV more in the first or 8 meV in the second, and that gain is counted. One that runs out of steps may have up to 50 meV left. The size correction (after Kumagai and Oba) uses a static permittivity of 13.2 to 13.4 by axis.", "Only the nearest neighbours are listed, so longer bonds may be left out.", "A shallow level's depth isn't the hybrid's own, since the model takes its mass and permittivity from the study in r²SCAN.", "The remaining notes are on the crystal's structure and ground state.", "With spin–orbit coupling a gap in r²SCAN+rVV10 is usually too narrow, so it needn't be nearer the real one than the gap without."], "caution": "The crystal's structure or ground state is in some doubt; see the notes after the results.", "structure": {"cell": {"a": 5.819, "c": 11.735}, "sites": [["Mg", "2a", 0, 0, 0], ["Ga", "4d", 0, 0.5, 0.25], ["Sn", "2b", 0, 0, 0.5], ["As", "8i", 0.2471, 0.2471, 0.1333]], "relaxed_in": "r²SCAN+rVV10", "starting_structure": "a calculated one from the Alexandria database"}, "values": {"host_band_gap_eV": 1.17, "stable_charges": [1, 0], "transition_levels": [{"charges": "+1/0", "above_valence_band_eV": 1.17, "below_conduction_band_eV": 0.0, "kind": "shallow donor"}]}, "ground_state": {"method": "r²SCAN+rVV10", "program": "our DFT code", "energy_above_hull_meV_per_atom": 24, "magnetic_order": "none"}, "notes_on_the_results": {"notes": ["VASP then ran HSE06 on two of the defect's structures and on the perfect cell, with the atoms held. Those are the states that were stable in r²SCAN or might become so, and the hybrid hasn't tested any other charge. The valence-band top is the perfect cell's highest level, moved by r²SCAN's step from its k-point to the true top, and the gap of 1.2 eV is HSE06's by our DFT code. These values leave out spin–orbit coupling, which narrows the ground state's gap by 0.10 eV.", "As the Fermi level rises through the gap, the defect's charge goes from +1 to 0. (+1/0) is shallow: no deeper state of its electron was found, and a hydrogen-like model with a calculated band mass of 0.086 free-electron masses binds it by under 0.01 eV. No negative state was found to be stable in the gap.", "Counting from the valence-band top, the study from r²SCAN+rVV10's energies, in the same gap, has (+1/0) shallow, under 0.01 eV from the conduction-band bottom by a hydrogen-like model.", "At a charge of +1, it has 4 As at 2.62 Å, where Ga had 4 As at 2.47 Å.", "The remaining notes are on the crystal's structure and ground state.", "At its size, the gap in r²SCAN+rVV10 is typically 20 to 40% too narrow, by our tests, and can be under half the real one."]}, "run_times": {"this_property": ["Our DFT code, r²SCAN single point, 2 runs (8 atoms): 5 s (75 k-points) and 13 s (200 k-points) on 4 vCPUs (Intel Xeon).", "Our DFT code, r²SCAN single point with band energies, 3 runs (8 atoms): from 6 s (5×5×5 k-mesh, bands at 4 k-points) to 12 s (147 k-points, bands at 70 k-points) on 4 vCPUs, summing to 28 s.", "Our DFT code, HSE06 single point with band energies (8 atoms, 75 k-points, bands at 1 k-point): 58 s on 16 vCPUs (Intel Xeon).", "Our DFT code, r²SCAN DFPT Γ-point phonons, permittivity and Born charges with their ground state (8 atoms, 147 k-points, further k-points of its own for the field's response): 62 s on 16 vCPUs (AMD EPYC).", "pydefect, finite-size charge corrections, 11 runs: 2 to 3 s each on 4 vCPUs (Intel Xeon), summing to 23 s.", "Its runs, timed or not, include those on the perfect crystal, and the semilocal search for the defect's structures."]}}